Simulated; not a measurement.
{"conductor": "OsAl (CsCl type)", "space_group": "Pm-3m (221)", "shape": "a free-standing wire along [110]", "atoms_in_the_bare_cut's_repeat": "Al12Os12", "nominal_diameter_nm_at_r²SCAN's_lattice": 0.99, "series": ["The wires of OsAl (CsCl type) along [110]"], "about": "The ballistic conductance counts the channels that are open along the current, with the atoms at rest. It's the most that this perfect periodic structure could pass, with ideal contacts, and isn't a resistivity: a real line conducts far less once it's longer than a mean free path, and roughness can scatter its surface's states most.", "method": "Plane-wave PAW DFT in VASP, in r²SCAN, PBEsol, RPBE and PBEsol+SOC, at 450 eV, with the datasets Al and Os, about 11 Å of vacuum and no dipole correction. The structure is r²SCAN's, and in PBEsol and RPBE it's scaled evenly to that method's own bulk volume, without being relaxed again. PBEsol+SOC adds spin–orbit coupling to PBEsol's converged potential, without further self-consistency. The self-consistent run, which gives the work function, has a Gaussian smearing of 0.06 eV, and k-points that span 60 Å or more. In its fixed potential we took the bands and their slopes at 45 k-points in r²SCAN, on a mesh that is 4 times as fine near the Fermi level. Our own script then continued each level linearly across its cell of that mesh, found the chemical potential at 300 K, and averaged the number of open channels over the electrons' energies. The bulk's values are calculated likewise, along the same direction. The nominal diameter and cross-section are those of a cylinder that holds the conductor's atoms at the bulk's mean volume for an atom. The excess energy is at 0 K, over as much of the bulk crystal as its atoms make. 1 fΩ m² is 10⁻¹⁵ Ω m², and one quantum is 77.5 µS.", "structure_found_by": "Of the round cuts of about this diameter through the crystal, we took the one that breaks the fewest bonds for its girth and keeps near the formula, by a count of bonds and not by DFT. It keeps r²SCAN's bulk lattice along its axis, in the shortest repeat. PBEsol relaxed all its atoms, both as cut and from a shaken start with no symmetry. The shaken one ended no lower, to within 8 meV, so r²SCAN then relaxed the other. Longer repeats and other packings weren't searched, so it needn't be the lowest form, and a real wire might reconstruct or break up. r²SCAN's relaxation has 0.1 eV of smearing, and k-points that span 80 Å or more. With those it also tried a start with parallel moments and one with mixed signs. No moment of 0.1 μB stayed that lowers the cell by 3 meV, so the final runs start with no spin. r²SCAN was also searched again with its final run's settings, from parallel and mixed moments, and the lowest settled state is taken if it's over 3 meV lower, in that method alone and with no further relaxation.", "tests": "Our sums gave free electrons' exact conductance within 1% in one, two and three dimensions, but they can miscount at a node or a small gap, usually upwards, unless the mesh there is very fine. Several metals' bulk conductances are within about 1% of those that a second code, our DFT code, gave by another method, and CoSi's and CuAl2's within 3%. A finer mesh moved most tested bulks' by at most about 1%. In six wires, of Cu, Ru, Mo, NiAl, CoSi and NbAs, a cutoff of 600 eV, 5 Å more vacuum or denser k-points in the self-consistent run moved r²SCAN's conductance by at most 1.3%, its excess energy by 0.2% and its work function by 0.09 eV (2%). Two other settings matter more. ", "lab_check": "The conductance hasn't been checked against measurements. The work functions missed our check, on 24 clean faces of ten elements, in films of 1.5 nm or more, against Derry, Kern and Worth's recommended values (as arXiv:1902.07811 quotes them). On average r²SCAN's were 0.28 eV (5.9%) off, PBEsol's 0.20 eV (4.2%) and RPBE's 0.41 eV (8.7%), mostly too low, where our mark was 5%. Their changes between faces were 38 to 43% off, against a mark of 35%, though about 89% had the right sign.", "doubts": ["Some of these results are doubtful; see the notes after them."], "results": {"r²SCAN": {"ballistic_conductance_along": {"[110]": {"in_quanta_of_2e2_over_h": 1.33, "per_area_of_the_cross_section_per_fOhm_m2": 0.135, "the_bulk's_per_fOhm_m2": 1.36, "over_the_bulk's": 0.0993, "quanta_with_the_chemical_potential_shifted_by_eV": {"-0.2": 2.07, "-0.1": 1.05, "+0.1": 2.04, "+0.2": 3.78}, "conductivity_over_the_bulk's_if_all_states_had_one_lifetime": 0.0252}}, "density_of_states_at_the_chemical_potential_per_eV_and_atom_of_the_conductor": 0.224, "the_bulk's_density_of_states": 0.623, "work_function_eV": 4.49, "excess_energy_eV_per_atom": 0.932, "excess_energy_per_nominal_surface_J_m2": 2.73}, "PBEsol": {"lengths_scaled_by": 0.9991, "ballistic_conductance_along": {"[110]": {"in_quanta_of_2e2_over_h": 1.75, "per_area_of_the_cross_section_per_fOhm_m2": 0.178, "the_bulk's_per_fOhm_m2": 1.37, "over_the_bulk's": 0.13, "quanta_with_the_chemical_potential_shifted_by_eV": {"-0.2": 2.92, "-0.1": 1.49, "+0.1": 2.63, "+0.2": 5.35}, "conductivity_over_the_bulk's_if_all_states_had_one_lifetime": 0.0331}}, "density_of_states_at_the_chemical_potential_per_eV_and_atom_of_the_conductor": 0.303, "the_bulk's_density_of_states": 0.643, "work_function_eV": 4.49, "excess_energy_eV_per_atom": 0.947, "excess_energy_per_nominal_surface_J_m2": 2.78}, "RPBE": {"lengths_scaled_by": 1.0117, "ballistic_conductance_along": {"[110]": {"in_quanta_of_2e2_over_h": 1.72, "per_area_of_the_cross_section_per_fOhm_m2": 0.171, "the_bulk's_per_fOhm_m2": 1.33, "over_the_bulk's": 0.128, "quanta_with_the_chemical_potential_shifted_by_eV": {"-0.2": 2.92, "-0.1": 1.52, "+0.1": 2.8, "+0.2": 5.89}, "conductivity_over_the_bulk's_if_all_states_had_one_lifetime": 0.033}}, "density_of_states_at_the_chemical_potential_per_eV_and_atom_of_the_conductor": 0.314, "the_bulk's_density_of_states": 0.683, "work_function_eV": 4.33, "excess_energy_eV_per_atom": 0.801, "excess_energy_per_nominal_surface_J_m2": 2.29}, "PBEsol+SOC": {"lengths_scaled_by": 0.9991, "ballistic_conductance_along": {"[110]": {"in_quanta_of_2e2_over_h": 1.38, "per_area_of_the_cross_section_per_fOhm_m2": 0.141, "the_bulk's_per_fOhm_m2": 1.25, "over_the_bulk's": 0.113, "quanta_with_the_chemical_potential_shifted_by_eV": {"-0.2": 1.8, "-0.1": 1.43, "+0.1": 2.9, "+0.2": 4.5}, "conductivity_over_the_bulk's_if_all_states_had_one_lifetime": 0.0281}}, "density_of_states_at_the_chemical_potential_per_eV_and_atom_of_the_conductor": 0.263, "the_bulk's_density_of_states": 0.63}}, "agreement_on_the_conductance_per_area": {"[110]": {"range_across_methods_as_percent_of_their_mean": 28, "it_is": "below the bulk's in every method"}}, "inside_the_wire": {"about": "In r²SCAN. The shares of the conductance along [110] weigh each state by its projections on the atoms' spheres, which favour d orbitals.", "a_bond_joins_atoms_of_the_ideal_cut_within_A": 3.12, "percent_of_the_bulk's_bonds_lost": 27, "mean_change_in_a_bond's_length_percent": 0.5, "widest_distance_across_between_nuclei_A": 8.3, "percent_of_atoms_that_lost_a_bond": 75, "percent_of_the_conductance_on_those": 92}, "structure_in_r²SCAN": {"repeat_A": [[4.2392, 0.0, 0.0]], "currents'_directions": {"[110]": [1.0, 0.0, 0.0]}, "atoms_A": [["Os", 2.12, 3.825, 8.747], ["Os", 0.0, 6.275, 8.747], ["Al", 0.0, 4.235, 10.1], ["Al", 0.0, 4.235, 7.394], ["Al", 2.12, 5.865, 10.1], ["Al", 2.12, 5.865, 7.394], ["Os", 0.0, 1.79, 8.747], ["Os", 2.12, 3.37, 11.7], ["Os", 2.12, 3.37, 5.794], ["Al", 2.12, 1.253, 10.055], ["Al", 2.12, 1.253, 7.438], ["Os", 0.0, 6.73, 11.7], ["Os", 0.0, 6.73, 5.794], ["Os", 2.12, 8.31, 8.747], ["Al", 0.0, 8.847, 10.055], ["Al", 0.0, 8.847, 7.438], ["Os", 0.0, 2.208, 11.286], ["Os", 0.0, 2.208, 6.208], ["Al", 0.0, 4.285, 12.822], ["Al", 0.0, 4.285, 4.672], ["Os", 2.12, 7.892, 11.286], ["Os", 2.12, 7.892, 6.208], ["Al", 2.12, 5.815, 12.822], ["Al", 2.12, 5.815, 4.672]]}, "notes_on_the_results": {"doubts": ["An atom moved by 0.6 Å from the ideal cut, so this has partly rebuilt itself, and may no longer have the named faces or the crystal's packing.", "In r²SCAN, PBEsol, RPBE and PBEsol+SOC the conductance changes by over half within 0.1 eV of the chemical potential, so a small error in the levels would move it much."]}, "run_times": ["r²SCAN relaxation of a bulk crystal, in VASP (2 atoms): 13 s on 16 vCPUs (AMD EPYC).", "r²SCAN bands of a bulk crystal, in VASP (2 atoms): 427 s on 16 vCPUs (AMD EPYC).", "PBEsol relaxation of a bulk crystal, in VASP, 2 runs (2 atoms): 7 to 10 s each on 16 vCPUs (AMD EPYC, Intel Xeon).", "PBEsol bands of a bulk crystal, in VASP (2 atoms): 176 s on 16 vCPUs (AMD EPYC).", "RPBE relaxation of a bulk crystal, in VASP, 2 runs (2 atoms): 8 to 12 s each on 16 vCPUs (AMD EPYC).", "RPBE bands of a bulk crystal, in VASP (2 atoms): 134 s on 16 vCPUs (Intel Xeon).", "PBEsol bands with spin–orbit coupling of a bulk crystal, in VASP (2 atoms): 697 s on 16 vCPUs (AMD EPYC).", "PBEsol relaxation of a wire, in VASP, 2 runs (24 atoms): 543 to 871 s each on 32 vCPUs (AMD EPYC).", "r²SCAN relaxation of a wire, in VASP (24 atoms): 637 s on 32 vCPUs (AMD EPYC).", "r²SCAN single point of a wire, in VASP, 4 runs (24 atoms): 510 to 1,127 s each on 32 vCPUs (AMD EPYC, Intel Xeon).", "r²SCAN bands of a wire, in VASP (24 atoms): 931 s on 32 vCPUs (AMD EPYC).", "r²SCAN single point of a bulk crystal, in VASP (2 atoms): 95 s on 16 vCPUs (AMD EPYC).", "PBEsol bands of a wire, in VASP (24 atoms): 518 s on 32 vCPUs (AMD EPYC).", "PBEsol single point of a bulk crystal, in VASP (2 atoms): 38 s on 16 vCPUs (AMD EPYC).", "RPBE bands of a wire, in VASP (24 atoms): 595 s on 32 vCPUs (AMD EPYC).", "RPBE single point of a bulk crystal, in VASP (2 atoms): 53 s on 16 vCPUs (AMD EPYC).", "PBEsol bands with spin–orbit coupling of a wire, in VASP (24 atoms): 1,412 s on 32 vCPUs (AMD EPYC)."]}